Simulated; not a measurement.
{"formula": "V2WO8", "space_group": "Cm", "property": "point defect", "of": {"defect": "W on V's site", "site": ["V", "2a", 0.3792, 0, 0.2066]}, "method": {"name": "r²SCAN supercell at one k-point, searched from several starting structures in PBEsol, relaxed in VASP, given its energies by single points in our DFT code, corrected for its size, and set against HSE06's band edges", "program": "VASP 6.6.1 for the supercells' structures, with our DFT code for their energies, our DFT code for the band edges and the permittivity, and pydefect 0.10.1 for the correction", "known_error": "This sort of defect wasn't checked systematically, but donors' levels deeper than 0.1 eV were 0.4 eV from measured ones on average, and anion vacancies' 0.6 eV; formation energies were 0.5 eV off for Schottky and Frenkel pairs, nearly all in halides, and a like calculation of neutral oxygen vacancies was 0.8 eV off. All those tests but the oxygen vacancies' had VASP's energies for the supercells, and not our DFT code's. The cells weren't relaxed again in our DFT code, which would usually change the energies only slightly."}, "notes": ["Charges from +1 to −1 were calculated, in a supercell of 99 atoms whose images lie 11.0 Å apart. There, at one mean-value k-point, away from Γ, VASP relaxed eleven defect structures with PBEsol, and then, with r²SCAN, the best at each charge that the defect held. A relaxation stops, often at its first step in the second functional, once it is predicted to gain under 4 meV more in the first or 8 meV in the second, and that gain is counted. One that runs out of steps may have up to 50 meV left. The size correction (after Kumagai and Oba) uses a static permittivity of 6 to 127 by axis. Of two sites it is on the one that is lowest at a charge of +1, by 0.00 eV in PBEsol. Its other charges were started only there, and on another site its levels may differ.", "Only the nearest neighbours are listed, so longer bonds may be left out. In such a compound of V and W, HSE06's gap may be too wide as well as too narrow, and the levels' depths err with it. The edges' error also passes into the formation energies of charged states, and of those with a shallow or localised carrier.", "The remaining notes are on the crystal's structure and ground state.", "The gap in r²SCAN is typically 20 to 30% too narrow, by our tests."], "caution": "Some of these results are doubtful; see the notes after them.", "structure": {"cell": {"a": 18.967, "b": 3.665, "c": 4.107, "beta": 90.12}, "sites": [["V", "2a", 0, 0, 0], ["V", "2a", 0.3792, 0, 0.2066], ["W", "2a", 0.1899, 0, 0.0252], ["O", "2a", 0.0007, 0, 0.6158], ["O", "2a", 0.0908, 0, 0.0978], ["O", "2a", 0.1898, 0, 0.6052], ["O", "2a", 0.2884, 0, 0.1023], ["O", "2a", 0.3777, 0, 0.5907], ["O", "2a", 0.4806, 0, 0.0955], ["O", "2a", 0.6894, 0, 0.1147], ["O", "2a", 0.8981, 0, 0.112]], "relaxed_in": "r²SCAN", "starting_structure": "a calculated one from the Alexandria database"}, "values": {"host_band_gap_eV": 2.67, "stable_charges": [1, 0], "further_charges_may_be_stable": true, "transition_levels": [{"charges": "+1/0", "above_valence_band_eV": null, "below_conduction_band_eV": null}], "formation_energy_with_fermi_level_at_valence_band_top_eV": {"+1": -2.51, "0": null}, "formation_energy_with_fermi_level_in_mid_gap_eV": -1.18, "growth_for_these_energies": {"favours_the_defect": "most", "chemical_potentials_from_elements_at_0_K_eV": {"W": -5.04, "V": -5.16}, "in_equilibrium_with": ["the phases into which the crystal would decompose, in its place", "solid V₂O₅ from our own calculations", "solid WO₃ from the Materials Project", "solid V₆O₁₃ from the Materials Project"]}, "opposite_growth": {"chemical_potentials_from_elements_at_0_K_eV": {"W": -5.95, "V": -5.92}, "in_equilibrium_with": ["the phases into which the crystal would decompose, in its place", "O₂ gas at 1000 K and 1 bar", "solid V₂O₅ from our own calculations", "solid WO₃ from the Materials Project"], "adds_to_formation_energy_eV": 0.15}, "unpaired_electrons": {"+1": 0, "0": 1}}, "ground_state": {"method": "r²SCAN", "program": "our DFT code", "energy_above_hull_meV_per_atom": 25, "magnetic_order": "none"}, "notes_on_the_results": {"notes": ["Aligned by the mean electrostatic potential, HSE06's valence-band top lies 0.68 eV below r²SCAN's, and its conduction-band bottom 0.43 eV above r²SCAN's, whose gap is 1.55 eV with the supercell's settings. These values leave out spin–orbit coupling, which hardly changes the ground state's gap. Unless it is said below, a deep level stays put while those edges move, so its depth changes by that edge's shift.", "The formation energies and levels are from single points in our DFT code with r²SCAN, at the same k-point, on the structures that VASP relaxed: the perfect cell's and the defect's at a charge of +1, and also as the trapped electron distorts it. The elements' energies are our DFT code's too, as the chemical potentials are. The structures, the spins and the orbitals that decide which states count are VASP's. So are r²SCAN's own gap and band edges above.", "It isn't known whether the defect can turn negative.", "At a charge of +1, it has 5 O at 1.70 to 2.02 Å, where V had 5 O at 1.58 to 1.98 Å. At a charge of 0 the defect has the localised electron. 48% of its orbital is on one V, with 17% in all on two W and 8% on another V, up to 5.2 Å away. The first V's 6 bonds to O, of 1.60 to 2.47 Å, change by between −0.03 and +0.09 Å.", "These energies put the crystal 25 meV per atom above its competing phases of other formulas, which is within the functional's error, so it is taken as level with them, which narrows the chemical potentials' range or fixes them.", "Where W has a partly filled d or f shell, its levels are less sure, since r²SCAN misplaces such a shell. At a charge of −1 the extra electrons spread widely from each of the search's usual starting structures that settled in PBEsol, whose conduction band lies too low. So four distorted starting structures were relaxed again at a k-point where that band lies 0.37 eV higher. None gave a settled structure with those electrons localised in the gap. A DX centre isn't ruled out.", "These further numbers aren't settled. The distortion that traps the electron costs 0.55 eV, so that its light would peak at 2.00 eV.", "At a charge of 0 the electron is loosely trapped. In our tests such ones came out up to 1.1 eV deeper than in HSE06, so that charge's energy and levels aren't settled.", "These numbers aren't settled, and are only for information. With the Fermi level at the valence-band top, the formation energy came out at 0.04 eV at a charge of 0. A localised carrier's energy is from an orbital of the distorted cell without it, and moves with its band edge from r²SCAN to HSE06. Counted from the valence-band top, the runs put the level (+1/0) at 2.55 eV.", "O₂ is taken as no richer than at 1000 K and 1 bar, and all else is at 0 K. With the Fermi level less than 2.51 eV above the valence-band top its energy is below zero, so it would form until it had pushed the Fermi level back."]}, "run_times": {"this_property": ["Our DFT code, r²SCAN single point (11 atoms, 60 k-points): 7 s on 4 vCPUs (AMD EPYC).", "Our DFT code, HSE06 single point with band energies (11 atoms, 64 k-points, bands at 5 k-points): 89 s on 16 vCPUs (AMD EPYC).", "Our DFT code, r²SCAN single point with band energies (11 atoms, 189 k-points, bands at 4 k-points): 16 s on 4 vCPUs (AMD EPYC).", "Our DFT code, r²SCAN DFPT Γ-point phonons, permittivity and Born charges with their ground state (11 atoms, 100 k-points, further k-points of its own for the field's response): 35 s on 16 vCPUs (AMD EPYC).", "Our DFT code, r²SCAN DFPT Γ-point phonons with their ground state (11 atoms, 432 k-points): 59 s on 16 vCPUs (AMD EPYC).", "pydefect, finite-size charge corrections, 18 runs: 2 to 4 s each on 4 vCPUs, summing to 53 s.", "Our DFT code, r²SCAN single point, 3 runs (99 atoms, 1 k-point): from 55 s (charged cell) to 74 s on 4 vCPUs (Intel Xeon), summing to 3.1 min.", "Our DFT code, r²SCAN single point with band energies (11 atoms, 189 k-points, bands at 19 k-points): 20 s on 4 vCPUs (Intel Xeon).", "Its runs, timed or not, include those on the perfect crystal, and any on an element, but not those behind its hull of competing phases."]}}